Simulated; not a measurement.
{"material": "amorphous SiO₂/largely crystalline HfO₂ with an oxide layer of 75% Tc and 25% Nb", "family": "dipole layers between amorphous silica and largely crystalline hafnia", "design": {"dopant": "Nb", "codopant": "Tc", "share": 75}, "added_cations_1e14_per_cm2": {"Nb": 1.81, "Tc": 5.44}, "method": "Learned potentials made this structure. NEP89 quenched the two films, and PET-MAD relaxed them, and then, with every mass set to 25 u, melted the middle of the stack at 5000 K, held it at 3200 K for 4.5 ps, cooled it to 1400 K in 9 ps and then to 100 K, and relaxed it. r²SCAN at 500 eV (PAW, Γ point, dipole correction) then relaxed it for up to 12 steps, towards 0.12 eV/Å. Atoms tagged 0 stayed where the potentials put them, and those tagged 2 moved as one body. The undoped stacks' and crystalline oxides' values were calculated beforehand in the DFT code, with the same PAW files. A threshold shift is the vacuum step of a blank, which is the same stack with a layer of HfO₂, less this stack's. In trials with Tc alone, no chain of bonds joined the silica to the hafnia in 8 of 11 cells. The shift of such a cell is that of two separate faces with the oxide between them, and not of a bonded gate stack.", "check_against_measurements": "This method missed its check: for six elements, differences between mean shifts were 0.32 V off, where 0.25 was allowed and predicting no change gives 0.44. That supports a large change's direction, and not its size. The other quantities are unchecked. No measured shift was compared for Nb. No measured shift was compared for Tc.", "limits": "There is no silicon channel, gate metal or fixed charge, and the layer was put at the interface by hand. The potentials have no explicit long-range electrostatics. PET-MAD's energies favour large dipoles more than r²SCAN's do, so it probably exaggerates differences between layers. The slab's free faces can set its gap. The melt's height is fixed by an assumed volume for each oxide, which the added thickness mostly repeats.", "note": "This is one small glass. Its step scatters from glass to glass by 0.6 to 1.2 V, depending on the layer, so only the mean of many is a prediction. A state's shares are as the DFT code divides it among the atoms, and another division would give other shares.", "zero_of_the_shifts": "The blank only adds HfO₂ to HfO₂, which should shift nothing, yet its vacuum step lies 0.26 ± 0.05 V from that of the stack with no layer, for an unknown cause. So the zero of these shifts is unsure by about that much, and those from the blank were mostly more negative than the measured ones.", "left_out_of_the_mean_because": "the gap was under 0.2 eV", "r2SCAN": {"vacuum_step_hafnia_less_silica_eV": -1.429, "slab_gap_eV": 0.044, "highest_filled_state_shares": {"O": 0.42, "Si": 0.02, "Hf": 0.0, "Tc": 0.53, "Nb": 0.03}, "lowest_empty_state_shares": {"O": 0.44, "Si": 0.01, "Hf": 0.01, "Tc": 0.51, "Nb": 0.03}, "threshold_shift_V": 0.327, "largest_force_left_eV_per_angstrom": 0.59, "dopants": {"Nb": {"effective_coordination_number": 4.82, "oxygen_bond_angstrom": 1.934, "share_of_its_oxygens_on_Si": 0.1, "share_of_its_oxygens_on_Hf": 0.4}, "Tc": {"effective_coordination_number": 3.76, "oxygen_bond_angstrom": 1.719, "share_of_its_oxygens_on_Si": 0.12, "share_of_its_oxygens_on_Hf": 0.17}}, "Si_O_Si_bridges": 45, "oxygens_on_one_Si": 6, "O_O_bonds": 1}, "structure_from_the_learned_potentials": {"cell_angstrom": [10.5, 10.5, 32.0], "elements": "O Si O Si O O Si Si O Si O Si O O O O Si O O O O Si Si O O O Si O O O O O Si O O O O Si O O O O Si O O Si Si Si O O O Si O O Si O O O O O O Si Si O O O O O Si Si Si Si O O O O O Hf O Hf O Hf O O O O Hf O O O Hf O O O Hf Hf O O O O O Hf O O O Hf O O O O O Hf Hf Hf Hf Hf Hf O O Hf O O O O Hf Hf O Hf O O Hf O Hf O O O O Hf Hf Hf O O O O Tc O O O O O Tc Nb Tc O O Nb O O Tc O O O O O O O O O O O O O Tc O O O Tc O", "tags": "1100011110000011101010000110011010101000100101000000110010011111111111001212111211112212122112111112212212221221121221222122121222221111221212111111111111111111111111111111111111", "positions_angstrom": [[0.504, 0.01, 12.203], [7.981, 2.85, 11.179], [5.775, 4.204, 5.734], [0.482, 7.724, 6.377], [7.397, 4.171, 7.744], [2.616, 3.855, 10.24], [5.598, 10.377, 11.038], [4.532, 9.201, 13.444], [7.064, 3.608, 12.316], [7.151, 4.893, 6.297], [1.87, 5.605, 8.612], [2.647, 4.184, 8.623], [4.549, 8.046, 6.635], [10.038, 4.964, 7.609], [7.073, 2.546, 9.866], [6.07, 5.747, 11.112], [5.838, 6.955, 10.085], [0.224, 9.252, 5.833], [7.269, 7.785, 10.069], [6.677, 8.81, 7.748], [9.61, 6.729, 14.99], [1.114, 0.074, 6.285], [10.056, 5.0, 5.977], [2.691, 8.866, 8.538], [0.391, 0.531, 7.654], [0.659, 4.973, 11.977], [1.851, 3.881, 11.695], [0.072, 7.45, 7.953], [1.223, 1.496, 5.504], [10.059, 6.19, 10.055], [3.323, 5.558, 13.108], [8.544, 4.627, 5.473], [3.342, 8.877, 10.012], [0.797, 4.043, 5.497], [1.073, 2.444, 11.791], [3.434, 2.932, 5.788], [6.829, 10.259, 10.0], [5.918, 7.465, 7.266], [4.088, 4.281, 7.887], [10.306, 6.548, 5.495], [4.426, 7.705, 14.01], [8.363, 1.619, 7.839], [0.286, 5.98, 8.633], [9.11, 3.895, 10.653], [2.669, 10.062, 6.339], [6.925, 5.244, 12.398], [9.507, 0.617, 8.461], [7.537, 9.067, 9.094], [5.611, 6.534, 8.558], [2.092, 7.518, 6.325], [8.942, 9.605, 8.566], [4.738, 3.371, 6.691], [8.884, 1.723, 11.966], [10.104, 1.114, 9.895], [7.131, 2.637, 8.228], [1.788, 3.089, 7.751], [8.49, 5.798, 12.292], [5.706, 2.26, 7.461], [6.842, 6.506, 6.329], [6.045, 5.619, 13.706], [4.167, 10.281, 10.255], [10.413, 1.344, 11.459], [4.529, 6.07, 14.188], [4.413, 7.705, 10.37], [2.993, 4.104, 12.922], [3.967, 3.831, 17.329], [3.046, 9.815, 13.135], [2.063, 8.734, 11.006], [1.648, 9.39, 12.415], [9.7, 5.25, 11.311], [1.808, 2.898, 6.113], [3.081, 8.616, 6.973], [8.945, 0.105, 22.812], [1.989, 8.949, 26.523], [1.988, 0.158, 22.854], [5.489, 8.947, 26.519], [3.735, 0.219, 20.988], [0.314, 6.701, 22.342], [5.221, 7.359, 17.684], [3.74, 2.549, 26.085], [2.182, 5.425, 22.582], [3.728, 1.651, 22.413], [0.173, 5.269, 20.943], [3.712, 3.246, 20.935], [3.742, 4.019, 24.694], [7.242, 4.018, 24.703], [5.584, 4.149, 21.084], [1.998, 6.506, 26.468], [0.118, 2.745, 20.862], [0.239, 4.022, 24.707], [7.239, 2.545, 26.09], [6.808, 9.485, 16.648], [7.326, 5.592, 17.35], [8.989, 6.505, 26.475], [3.765, 6.936, 22.484], [0.188, 1.406, 22.404], [0.242, 10.389, 20.988], [1.834, 3.74, 18.956], [1.952, 7.989, 22.642], [1.993, 3.698, 26.515], [7.243, 1.293, 24.504], [5.486, 9.432, 21.212], [3.748, 6.547, 24.509], [0.232, 1.296, 24.509], [5.758, 1.219, 11.962], [5.492, 5.136, 24.991], [0.237, 9.267, 24.709], [7.242, 6.545, 24.512], [7.204, 0.19, 20.943], [3.738, 9.267, 24.702], [8.987, 3.696, 26.523], [8.941, 4.069, 21.222], [1.752, 3.922, 21.077], [3.741, 7.798, 26.096], [2.117, 9.428, 21.144], [0.239, 7.801, 26.103], [8.989, 5.137, 24.999], [1.902, 2.64, 22.631], [5.491, 1.253, 26.455], [7.24, 7.797, 26.099], [3.738, 1.292, 24.503], [8.944, 2.651, 22.695], [7.242, 9.265, 24.705], [5.491, 6.503, 26.469], [8.836, 9.494, 21.038], [0.238, 2.549, 26.093], [9.527, 4.266, 16.363], [5.49, 10.381, 24.986], [0.242, 6.548, 24.517], [8.987, 8.948, 26.527], [1.988, 10.384, 24.992], [5.487, 3.695, 26.516], [7.301, 6.851, 22.33], [5.481, 2.72, 22.644], [7.296, 5.431, 20.954], [9.015, 5.434, 22.87], [1.988, 1.257, 26.46], [8.988, 10.385, 24.993], [7.192, 1.581, 22.412], [1.992, 5.138, 24.993], [5.467, 9.814, 19.066], [8.986, 1.254, 26.466], [1.901, 2.358, 16.338], [5.487, 0.18, 22.861], [5.392, 9.125, 17.484], [3.512, 1.363, 18.389], [5.547, 9.186, 12.165], [9.546, 0.67, 16.572], [7.183, 2.946, 20.825], [2.418, 6.576, 18.096], [10.391, 8.204, 14.92], [4.081, 5.774, 17.757], [9.864, 0.526, 18.206], [5.299, 5.446, 22.647], [9.942, 6.568, 18.013], [0.998, 7.908, 18.566], [2.062, 9.295, 18.923], [9.231, 9.38, 14.706], [8.929, 5.152, 17.656], [4.747, 5.27, 19.411], [4.271, 5.788, 15.747], [7.455, 1.513, 14.468], [7.182, 8.22, 20.788], [9.166, 7.927, 22.291], [3.807, 8.133, 20.855], [4.922, 2.673, 14.449], [4.061, 9.715, 16.653], [0.717, 8.443, 16.461], [0.878, 1.252, 18.492], [0.983, 8.27, 13.437], [0.742, 7.717, 20.414], [8.981, 4.136, 19.056], [5.922, 1.491, 13.83], [8.686, 1.373, 19.056], [5.227, 10.358, 14.384], [9.719, 9.286, 18.814], [2.675, 2.681, 17.792], [5.546, 7.979, 22.714]]}, "structure_after_r2SCAN": {"cell_angstrom": [10.5, 10.5, 32.0], "elements": "O Si O Si O O Si Si O Si O Si O O O O Si O O O O Si Si O O O Si O O O O O Si O O O O Si O O O O Si O O Si Si Si O O O Si O O Si O O O O O O Si Si O O O O O Si Si Si Si O O O O O Hf O Hf O Hf O O O O Hf O O O Hf O O O Hf Hf O O O O O Hf O O O Hf O O O O O Hf Hf Hf Hf Hf Hf O O Hf O O O O Hf Hf O Hf O O Hf O Hf O O O O Hf Hf Hf O O O O Tc O O O O O Tc Nb Tc O O Nb O O Tc O O O O O O O O O O O O O Tc O O O Tc O", "tags": "1100011110000011101010000110011010101000100101000000110010011111111111001212111211112212122112111112212212221221121221222122121222221111221212111111111111111111111111111111111111", "positions_angstrom": [[0.448, -0.07, 12.192], [7.984, 2.815, 11.161], [5.775, 4.204, 5.734], [0.482, 7.724, 6.377], [7.397, 4.171, 7.744], [2.604, 3.802, 10.214], [5.585, 10.361, 11.072], [4.458, 9.124, 13.428], [7.081, 3.595, 12.272], [7.151, 4.893, 6.297], [1.87, 5.605, 8.612], [2.647, 4.184, 8.623], [4.549, 8.046, 6.635], [10.038, 4.964, 7.609], [7.058, 2.529, 9.853], [6.078, 5.737, 11.081], [5.843, 6.961, 10.082], [0.224, 9.252, 5.833], [7.284, 7.772, 10.052], [6.677, 8.81, 7.748], [10.124, 5.802, 14.597], [1.114, 0.074, 6.285], [10.056, 5.0, 5.977], [2.691, 8.866, 8.538], [0.391, 0.531, 7.654], [0.663, 4.915, 11.917], [1.825, 3.797, 11.656], [0.072, 7.45, 7.953], [1.223, 1.496, 5.504], [10.039, 6.172, 10.037], [3.393, 5.421, 12.875], [8.544, 4.627, 5.473], [3.343, 8.881, 10.01], [0.797, 4.043, 5.497], [1.06, 2.368, 11.777], [3.434, 2.932, 5.788], [6.811, 10.232, 10.014], [5.918, 7.465, 7.266], [4.088, 4.281, 7.887], [10.306, 6.548, 5.495], [4.374, 7.58, 13.878], [8.363, 1.619, 7.839], [0.286, 5.98, 8.633], [9.119, 3.846, 10.611], [2.669, 10.062, 6.339], [6.943, 5.215, 12.352], [9.507, 0.617, 8.461], [7.537, 9.067, 9.094], [5.611, 6.534, 8.558], [2.092, 7.518, 6.325], [8.942, 9.605, 8.566], [4.738, 3.371, 6.691], [8.865, 1.683, 11.952], [10.095, 1.091, 9.893], [7.131, 2.637, 8.228], [1.788, 3.089, 7.751], [8.501, 5.775, 12.238], [5.706, 2.26, 7.461], [6.842, 6.506, 6.329], [6.072, 5.59, 13.657], [4.162, 10.28, 10.26], [10.388, 1.277, 11.468], [4.512, 5.96, 14.015], [4.414, 7.704, 10.352], [2.976, 4.004, 12.865], [3.737, 3.336, 16.847], [2.948, 9.681, 13.135], [2.037, 8.72, 10.945], [1.569, 9.278, 12.38], [9.7, 5.2, 11.271], [1.808, 2.898, 6.113], [3.081, 8.616, 6.973], [8.82, -0.546, 22.31], [1.853, 8.304, 26.004], [1.862, -0.478, 22.351], [5.353, 8.302, 26.0], [3.607, -0.427, 20.482], [0.163, 6.074, 21.808], [5.263, 6.614, 17.642], [3.604, 1.904, 25.566], [2.044, 4.774, 22.05], [3.579, 0.997, 21.892], [0.035, 4.645, 20.415], [3.565, 2.538, 20.437], [3.606, 3.374, 24.175], [7.105, 3.372, 24.184], [5.439, 3.466, 20.632], [1.862, 5.861, 25.948], [-0.042, 2.123, 20.338], [0.103, 3.377, 24.187], [7.102, 1.9, 25.57], [6.629, 8.623, 16.172], [7.483, 4.809, 16.435], [8.852, 5.86, 25.955], [3.624, 6.27, 21.951], [0.04, 0.79, 21.891], [0.114, 9.811, 20.492], [1.637, 3.124, 18.431], [1.821, 7.327, 22.124], [1.857, 3.052, 25.996], [7.107, 0.647, 23.984], [5.374, 8.776, 20.696], [3.611, 5.902, 23.99], [0.096, 0.651, 23.989], [5.759, 1.19, 11.995], [5.356, 4.491, 24.472], [0.101, 8.622, 24.19], [7.106, 5.9, 23.993], [7.155, -0.469, 20.4], [3.602, 8.622, 24.183], [8.851, 3.051, 26.004], [8.794, 3.43, 20.707], [1.61, 3.278, 20.547], [3.604, 7.153, 25.576], [1.966, 8.8, 20.656], [0.103, 7.155, 25.583], [8.853, 4.492, 24.48], [1.749, 1.999, 22.108], [5.354, 0.608, 25.936], [7.103, 7.152, 25.58], [3.602, 0.647, 23.984], [8.803, 2.012, 22.189], [7.105, 8.619, 24.186], [5.355, 5.858, 25.949], [8.767, 8.801, 20.54], [0.102, 1.904, 25.574], [9.821, 3.45, 16.047], [5.354, 9.736, 24.467], [0.105, 5.903, 23.998], [8.851, 8.303, 26.008], [1.852, 9.739, 24.473], [5.351, 3.05, 25.996], [7.16, 6.201, 21.823], [5.352, 2.046, 22.154], [7.124, 4.771, 20.466], [8.878, 4.782, 22.349], [1.851, 0.612, 25.94], [8.852, 9.74, 24.474], [7.08, 0.904, 21.88], [1.856, 4.493, 24.474], [5.399, 9.273, 18.576], [8.849, 0.609, 25.947], [1.72, 1.84, 15.719], [5.384, -0.483, 22.333], [5.296, 8.325, 17.139], [3.326, 0.769, 17.721], [5.504, 9.151, 12.17], [9.557, -0.138, 15.814], [7.049, 2.279, 20.32], [2.228, 6.034, 17.782], [10.248, 7.476, 14.567], [3.854, 5.193, 17.455], [9.648, -0.057, 17.483], [5.159, 4.775, 22.18], [9.839, 5.902, 17.546], [0.795, 7.383, 18.066], [1.869, 8.741, 18.5], [8.781, 8.252, 14.367], [8.974, 4.43, 17.094], [4.422, 4.648, 19.143], [4.129, 5.555, 15.522], [7.493, 1.262, 14.472], [7.067, 7.56, 20.283], [8.999, 7.277, 21.862], [3.671, 7.508, 20.344], [5.005, 2.648, 14.468], [3.876, 8.704, 16.326], [0.55, 7.904, 16.141], [0.628, 0.713, 17.869], [0.875, 8.053, 13.214], [0.403, 7.215, 19.96], [8.721, 3.543, 18.554], [5.928, 1.369, 13.906], [8.363, 0.871, 18.038], [5.077, 10.267, 14.425], [9.496, 8.794, 18.3], [2.457, 2.098, 17.201], [5.4, 7.318, 22.191]]}, "run_times": ["melt and quench of 2 cells with the learned potential PET-MAD, 64 runs (178 atoms): 2,289 to 5,426 s each on 4 vCPUs (AMD EPYC, Intel Xeon).", "r²SCAN relaxation, 127 runs (178 atoms): 216 to 880 s each on 16 vCPUs (AMD EPYC, Intel Xeon).", "HSE06 single point, 4 runs (178 atoms): 954 to 1,669 s each on 16 vCPUs (AMD EPYC, Intel Xeon)."]}